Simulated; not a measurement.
{"formula": "LaMnGe3", "space_group": "I4mm", "property": "altermagnetism and spin splitting", "method": {"name": "r²SCAN", "program": "dft", "known_error": "Its classing of a given order agreed with a second analysis for all 137 antiferromagnets in our tests, so it is as sure as the calculated order and structure."}, "notes": ["These values belong to the calculated collinear order, which may well not be the real one, and another order would have others.", "The remaining notes are on the crystal's structure and ground state.", "A non-collinear magnetic order, of which none was calculated, may be lower.", "r²SCAN can give a metal moments that are too large, or that the real one lacks, and can choose the wrong order."], "caution": "The crystal's structure or ground state is in some doubt; see the notes after the results.", "values": {"is_altermagnet": false, "largest_spin_moment_within_a_sphere_μB": 2.97}, "structure": {"cell": {"a": 4.496, "c": 9.972}, "sites": [["La", "2a", 0, 0, 0], ["Mn", "2a", 0, 0, 0.3334], ["Ge", "2a", 0, 0, 0.5737], ["Ge", "4b", 0, 0.5, 0.2359]], "relaxed_in": "r²SCAN", "starting_structure": "a calculated one from the Alexandria database"}, "ground_state": {"method": "r²SCAN", "program": "dft", "energy_above_hull_meV_per_atom": 115, "magnetic_order": "antiferromagnetic", "kind_of_order_is_decided_in_this_method": false}, "notes_on_the_results": {"notes": ["In the calculated order, spins are opposed in 1/4 of the Mn–Mn pairs at 4.50 Å and in 1/4 at 5.91 Å. The real crystal's pattern can be another.", "It isn't an altermagnet, since a translation takes one spin's atoms to the other's, which makes the two spins' bands the same at every k-point. None of the orders that were searched is one.", "The remaining notes are on the crystal's structure and ground state.", "Another structure of this formula, one built by analogy with a form of LaCrGe₃, in space group P6_3/mmc, lies 65 meV per atom below the crystal.", "The magnetic order is undecided, since the lowest states are too close to rank with confidence.", "In its magnetic order, a distortion strains the crystal by up to 0.7% and shifts atoms by up to 0.07 Å, which is averaged out in the structure that is given."]}}